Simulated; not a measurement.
{"formula": "Ba3Sn2As4", "space_group": "C2/c", "property": "orbital make-up of the electronic states", "method": {"name": "r²SCAN+rVV10, with Löwdin's projections of the states", "program": "our DFT code", "known_error": "In our tests on 61 crystals, our DFT code and VASP agreed within 0.05 eV on a centre and 1 point on a share nine times in ten, but another choice of orbitals often changes a share by 10 to 60% of itself, and typically moves a centre by 0.1 eV, or by 0.3 for an early metal's d and 0.7 for a metal's p."}, "notes": ["Our DFT code projects the states on free atoms' orbitals, made orthogonal by Löwdin's method, and our own script averages over energy, so counts and shares are approximate.", "A shell's centre is the mean energy of the middle 80% of its filled states, over all its element's atoms, and its marks are the means around their 10% and 90% points. Its count includes its share of the bonds, so a formally empty shell has one too.", "Energies are from the valence-band top, and states are counted down to −17 eV. A shell may have gaps between its marks, so its centre is a mean and needn't be a level. Weight in a distant band can pull a mark far out, and the centre too.", "The shares of the highest filled and the lowest empty state are means over any states that are degenerate with them. Those within 0.3 eV can differ, since a flatter band nearby can outweigh that state.", "The rest of the states lies in shells that aren't named, such as most elements' outer s, or in no orbital, as between the atoms. Most metals' empty p shells aren't projected on, so their neighbours' counts and shares take in part of that weight.", "The empty d shell of Ba is projected on for the shares, and not for the counts.", "The d shell of Ba is wide enough to take in part of the neighbours' states, so its weight in the filled states can be too high.", "These states are calculated without spin–orbit coupling, which would split Ba 5p and Sn 5p."], "caution": "The crystal's structure or ground state is in some doubt; see the notes after the results.", "structure": {"cell": {"a": 10.062, "b": 17.969, "c": 7.806, "beta": 121.5}, "sites": [["Ba", "4e", 0, 0.0607, 0.25], ["Ba", "4e", 0, 0.5631, 0.25], ["Ba", "4e", 0, 0.8128, 0.25], ["Sn", "8f", 0.1616, 0.3242, 0.3454], ["As", "8f", 0.2423, 0.0599, 0.7507], ["As", "8f", 0.2449, 0.1937, 0.2651]], "relaxed_in": "r²SCAN+rVV10", "starting_structure": "a calculated one from the Open Quantum Materials Database"}, "values": {"filled_shells": {"Ba 5p": {"electrons_per_atom": 6.0, "centre_eV": -13.17, "lower_mark_eV": -13.4, "upper_mark_eV": -12.5}, "Sn 5s": {"electrons_per_atom": 1.3, "centre_eV": -7.6, "lower_mark_eV": -11.3, "upper_mark_eV": -4.5}, "Sn 5p": {"electrons_per_atom": 2.4, "centre_eV": null, "lower_mark_eV": null, "upper_mark_eV": -1.3}, "As 4s": {"electrons_per_atom": 1.7, "centre_eV": -9.75, "lower_mark_eV": -11.7, "upper_mark_eV": -6.0}, "As 4p": {"electrons_per_atom": 4.4, "centre_eV": -1.55, "lower_mark_eV": -4.3, "upper_mark_eV": -0.5}}, "shares_within_0.3_eV_of_the_valence_band_top_percent": {"As 4p": 72, "Ba 5d": 12, "Sn 5p": 6, "Sn 5s": 4, "the rest": 5}, "shares_within_0.3_eV_of_the_conduction_band_bottom_percent": {"Ba 5d": 54, "As 4p": 19, "Sn 5p": 11, "Sn 5s": 11, "As 4s": 1, "the rest": 4}, "shares_of_the_highest_filled_state_percent": {"As 4p": 68, "Ba 5d": 13, "Sn 5s": 9, "Sn 5p": 5, "the rest": 4}, "shares_of_the_lowest_empty_state_percent": {"Ba 5d": 58, "As 4p": 17, "Sn 5p": 11, "Sn 5s": 8, "As 4s": 2, "the rest": 4}}, "ground_state": {"method": "r²SCAN+rVV10", "program": "our DFT code", "energy_above_hull_meV_per_atom": 22, "magnetic_order": "none"}, "notes_on_the_results": {"notes": ["Part of Sn 5p lies far down, among the s bands, which pull its lower mark down to −10.2 eV, and can pull its centre too, which comes out at −3.87 eV, so neither is given as a value.", "The highest energy at which Ba 5p holds most of the states is −12.80 eV, and the next band begins 1.15 eV above that.", "The remaining notes are on the crystal's structure and ground state.", "The crystal lies 22 meV per atom above another structure of this formula, a measured one (COD 7223828) in space group P2_1/c.", "At its size, the gap in r²SCAN+rVV10 is typically 20 to 40% too narrow, by our tests, and can be under half the real one."]}, "run_times": {"this_property": ["Our DFT code, r²SCAN+rVV10 single point with density of states, 2 runs (18 atoms, 5×5×5 k-mesh, 8×8×8 k-mesh for the density of states): 1.7 to 2.0 min each on 16 vCPUs (AMD EPYC).", "Of these, the runs added for the analysis of the shells (methods run: r²SCAN+rVV10) used 27 vCPU-minutes.", "Of these, the runs added for the analysis of the band edges (methods run: r²SCAN+rVV10) used 31 vCPU-minutes.", "A calculation may also rest on runs that weren't added for it."]}}